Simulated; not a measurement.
{"formula": "Cu2CdSiSe3S", "space_group": "Cm", "property": "point defect", "of": {"defect": "Se vacancy", "site": ["Se", "2a", 0.6423, 0, 0.2172]}, "method": {"name": "DD-RSH-CAM supercell at one k-point, with the atoms held where r²SCAN left them after a search in PBEsol, and corrected for its size", "program": "VASP 6.6.1, with our DFT code for the band gap and the permittivities, our DFT code for the step to the valence-band top, and pydefect 0.10.1 for the correction", "known_error": "Seven anion vacancies' levels were 0.2 eV from measured ones on average. Any check of this hybrid's levels against measurement, here or in the notes, used r²SCAN's step from the supercell's highest filled level to the valence-band top. None was repeated with the hybrid's own step, which is used here. That step is calculated in our DFT code, and is taken to be the same in VASP."}, "notes": ["Only the nearest neighbours are listed, so longer bonds may be left out.", "The remaining notes are on the crystal's structure and ground state.", "r²SCAN puts Cu's and Ag's filled d levels too high, so such a compound's gap is typically 0.6 to 1.1 eV too narrow, and can close."], "values": {"host_band_gap_eV": 2.19, "stable_charges": [2, 0, -1], "transition_levels": [{"charges": "+2/0", "above_valence_band_eV": 0.64, "below_conduction_band_eV": 1.55}, {"charges": "0/-1", "above_valence_band_eV": 2.01, "below_conduction_band_eV": 0.18}]}, "structure": {"cell": {"a": 7.996, "b": 8.022, "c": 6.658, "beta": 126.3}, "sites": [["Cu", "4b", 0, 0.2357, 0], ["Cd", "2a", 0.4883, 0, 0.4791], ["Si", "2a", 0.9994, 0, 0.4806], ["Se", "2a", 0.6423, 0, 0.2172], ["Se", "4b", 0.1274, 0.2235, 0.7484], ["S", "2a", 0.0897, 0, 0.2321]], "relaxed_in": "r²SCAN", "starting_structure": "a calculated one from the Open Quantum Materials Database"}, "ground_state": {"method": "r²SCAN", "program": "our DFT code", "energy_above_hull_meV_per_atom": 7, "magnetic_order": "none"}, "notes_on_the_results": {"notes": ["Charges from +2 to −2 were calculated, in a supercell of 48 atoms whose images lie 10.4 Å apart. There, at one mean-value k-point, away from Γ, VASP relaxed 16 defect structures with PBEsol, and then, with r²SCAN, the best at each charge that the defect held. A relaxation stops, often at its first step in the second functional, once it is predicted to gain under 4 meV more in the first or 8 meV in the second, and that gain is counted. One that runs out of steps may have up to 50 meV left. The size correction (after Kumagai and Oba) uses a static permittivity of 10.1 to 11.2 by axis. Of two sites it is on the one that is lowest at a charge of +2, by 0.04 eV in PBEsol. Its other charges were started only there, and on another site its levels may differ.", "VASP then ran DD-RSH-CAM on five of the defect's structures and on the perfect cell, with the atoms held. Those are the states that were stable in r²SCAN or might become so, and the hybrid hasn't tested any other charge. The valence-band top is the perfect cell's highest level, moved by DD-RSH-CAM's own step from its k-point to the true top, and the gap of 2.2 eV is DD-RSH-CAM's by our DFT code. The step from the perfect cell's highest filled level to the valence-band top is 0.29 eV, by two DD-RSH-CAM runs in our DFT code on r²SCAN's structures: the perfect supercell at its one k-point, and the crystal's own cell on a k-mesh. Having only one k-point shifts that level, usually downwards through the exact exchange, and counting the step from it cancels that error. DD-RSH-CAM's share of exact exchange falls from 100% at short range to 12% at long range, which is the inverse of the crystal's electronic permittivity, and is half way between at 0.4 Å. In our tests DD-RSH-CAM gives Cu₂O its measured gap, but makes those of CuCl, CuBr and CuI 0.5 to 0.8 eV too wide.", "As the Fermi level rises through the gap, the defect's charge goes from +2 to 0, then −1. (+2/0) lies 0.64 eV above the valence-band top and 1.55 eV below the conduction-band bottom. It takes more than one electron at once (negative U), and there the charge +1 lies 0.48 eV higher. (0/−1) lies 2.01 eV above the valence-band top and 0.18 eV below the conduction-band bottom.", "Counting from the valence-band top, the study from r²SCAN's energies, in HSE06's gap of 1.7 eV, has (+2/0) at 0.30 eV; (0/−1) at 1.54 eV. That puts (+2/0) 1.38 eV and (0/−1) 0.13 eV below HSE06's conduction-band bottom.", "At a charge of +2, its nearest Si (at first 2.30 Å away) moves about 0.65 Å outwards, its 2 nearest Cu (at first 2.44 Å away) move about 0.65 Å outwards, and its nearest Cd (at first 2.66 Å away) moves about 0.65 Å outwards. At a charge of 0, one Cd atom nearby moves 1.3 Å towards the site, and then has 1 Si at 2.63 Å and 2 Se at 2.76 Å. At a charge of −1, with one unpaired electron and 52% of the atoms' spin on one Cd and one Si, one Cd atom nearby moves 2.0 Å towards the site, and then has 1 Si at 2.71 Å and 2 Cu at 2.82 to 2.87 Å."]}, "run_times": {"this_property": ["Our DFT code, r²SCAN DFPT permittivity and Born charges with their ground state (8 atoms, 128 k-points, 432-point k-mesh for the density and further k-points of its own for the field's response): 93 s on 16 vCPUs (AMD EPYC).", "Our DFT code, RPA@r²SCAN dielectric matrix at one q-point with its ground state (8 atoms, 4 k-points, 718 empty bands, 150 eV screening cutoff): 24 s on 16 vCPUs (Intel Xeon).", "Our DFT code, DD-RSH-CAM single point (8 atoms, 100 k-points): 99 s on 16 vCPUs (Intel Xeon).", "Our DFT code, DD-RSH-CAM's screened stand-in single point with band energies (8 atoms, 100 k-points, bands at 2 k-points): 3.3 min on 16 vCPUs (Intel Xeon).", "Our DFT code, r²SCAN single point (8 atoms, 60 k-points): 9 s on 4 vCPUs (AMD EPYC).", "Our DFT code, HSE06 single point with band energies (8 atoms, 100 k-points, bands at 2 k-points): 2.0 min on 16 vCPUs (Intel Xeon).", "Our DFT code, r²SCAN single point with band energies (8 atoms, 5×5×5 k-mesh, bands at 4 k-points): 28 s on 4 vCPUs (Intel Xeon).", "Our DFT code, r²SCAN DFPT Γ-point phonons, permittivity and Born charges with their ground state (8 atoms, 128 k-points, 432-point k-mesh for the density and further k-points of its own for the field's response): 2.2 min on 16 vCPUs (AMD EPYC).", "pydefect, finite-size charge corrections, 20 runs: 2 to 3 s each on 4 vCPUs (Intel Xeon), summing to 43 s.", "Our DFT code, DD-RSH-CAM single point of the perfect supercell for the step to the valence-band top (48 atoms, 1 k-point): 45 s on 16 vCPUs (Intel Xeon).", "Our DFT code, DD-RSH-CAM single point with band edges for the step to the valence-band top (8 atoms, 125 k-points): 53 s on 16 vCPUs (Intel Xeon).", "Its runs, timed or not, include those on the perfect crystal, and the semilocal search for the defect's structures."]}}